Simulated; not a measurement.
{"material": "amorphous La₀.₆Al₀.₄O₁.₅ on 4H-SiC", "family": "amorphous insulators on GaN and silicon carbide", "design": {"channel": "4H-SiC", "host": "La", "guest": "Al", "share": 0.4, "nitrogen": 0}, "what": "one periodic stack of amorphous La₀.₆Al₀.₄O₁.₅ and 4H-SiC(0001), with two interfaces", "formula": "Al15La23C120H24O69Si120", "method": "Quenched from the melt with the learned potential PET-MAD, and partly relaxed in r²SCAN with the channel's inner planes held. The barriers use this stack's line-up, HSE06 edges for the channel, and dielectric-dependent PBE0 edges for the vibrating glass. The channel is two mirrored halves, whose backs are capped with hydrogen and face each other across a gap.", "check_against_measurements": {"summary": "Barriers for holes were compared with 18 photoemission values from three groups, mostly of simple oxides on GaN. A change of insulator within one group's values was 0.63 eV off, against 1.03 eV for predicting no change, but among the metal oxides alone it was hardly better than predicting no change. Barriers for electrons failed the same check (1.6 eV off, no better than no change), and oxynitrides, the interface's own dipole and the other properties are unchecked.", "properties": {"barrier for holes": {"bar": "missed, with an error in a change of 0.63 eV, where 0.5 was allowed and predicting no change gives 1.03", "least_change_taken_as_resolved": "0.65 eV"}}, "failed": {"barrier for electrons": "an error in a change of 1.63 eV, against a bar of 0.50 and 1.60 for predicting no change"}}, "known_limit": "Against 12 measured cases on GaN and SiC, ten of this method's conduction edges were within about 0.8 eV, as often high as low. MgO's was about 3 eV too low, and that of an oxide of Al and Ti 1.5 eV too high. So a change in the barrier for electrons between insulators was no better than predicting none.", "caveats": ["By our own rule, a cell is partly crystallised if its cations' strongest Bragg peak is over half a perfect crystal's. Glassy ones have 0.15 to 0.4 of it, and some lie between.", "The hybrid's gaps of these glasses can miss those of real films by about 2 eV either way. Silica's is 9.9 eV against a measured 8.9 (Afanas'ev and Stesmans, 2000), and MgO's barriers on GaN are 2.3 eV for holes and 0.1 for electrons, against a measured 1.2 and 2.8 (Supardan and colleagues, 2019)."], "quench_ps": 13.8, "partly_crystallised": false, "strongest_bragg_peak_of_the_cations": 0.284, "barriers_ev": {"electrons": 0.262, "holes": 2.569}, "r2scan_gap_at_one_k_point_ev": 2.237, "largest_force_left_ev_angstrom": 0.168, "structure_from_learned_potential": {"lattice_angstrom": [[9.228, 5.328, 0.0], [-9.228, 5.328, 0.0], [0.0, 0.0, 45.901]], "sites_fractional": [["Si", 0.9976, 0.501, 0.5956], ["Si", 0.1701, 0.8346, 0.5972], ["Si", 0.0001, 0.0071, 0.5962], ["Si", 0.1703, 0.338, 0.5955], ["Si", 0.3298, 0.6662, 0.5972], ["Si", 0.3332, 0.1684, 0.5971], ["Si", 0.5038, 0.5054, 0.5976], ["Si", 0.6662, 0.8367, 0.598], ["Si", 0.4991, 0.9981, 0.5985], ["Si", 0.664, 0.3327, 0.5963], ["Si", 0.8342, 0.6689, 0.597], ["Si", 0.8374, 0.1694, 0.5965], ["C", 0.1656, 0.6675, 0.5827], ["C", 0.3358, 0.002, 0.584], ["C", 0.1678, 0.1699, 0.5827], ["C", 0.3368, 0.5037, 0.5836], ["C", 0.4982, 0.8326, 0.584], ["C", 0.499, 0.3365, 0.5834], ["C", 0.6686, 0.671, 0.5839], ["C", 0.8317, 0.0008, 0.5829], ["C", 0.6667, 0.165, 0.5841], ["C", 0.8317, 0.5017, 0.583], ["C", 0.0023, 0.8373, 0.5846], ["C", 0.002, 0.3358, 0.5824], ["Si", 0.1666, 0.667, 0.5419], ["Si", 0.3342, 0.0003, 0.5425], ["Si", 0.1669, 0.1672, 0.5418], ["Si", 0.3341, 0.5007, 0.5421], ["Si", 0.4996, 0.8333, 0.5426], ["Si", 0.4996, 0.334, 0.5423], ["Si", 0.6668, 0.6674, 0.5424], ["Si", 0.8326, 0.9999, 0.542], ["Si", 0.6662, 0.1657, 0.5425], ["Si", 0.8329, 0.5004, 0.542], ["Si", 0.0004, 0.834, 0.5425], ["Si", 0.0002, 0.3335, 0.5417], ["C", 0.1667, 0.5, 0.5286], ["C", 0.3333, 0.8333, 0.5286], ["C", 0.1667, 1.0, 0.5286], ["C", 0.3333, 0.3333, 0.5286], ["C", 0.5, 0.6667, 0.5286], ["C", 0.5, 0.1667, 0.5286], ["C", 0.6667, 0.5, 0.5286], ["C", 0.8333, 0.8333, 0.5286], ["C", 0.6667, 1.0, 0.5286], ["C", 0.8333, 0.3333, 0.5286], ["C", 0.0, 0.6667, 0.5286], ["C", 0.0, 0.1667, 0.5286], ["Si", 0.1667, 0.5, 0.4873], ["Si", 0.3333, 0.8333, 0.4873], ["Si", 0.1667, 1.0, 0.4873], ["Si", 0.3333, 0.3333, 0.4873], ["Si", 0.5, 0.6667, 0.4873], ["Si", 0.5, 0.1667, 0.4873], ["Si", 0.6667, 0.5, 0.4873], ["Si", 0.8333, 0.8333, 0.4873], ["Si", 0.6667, 1.0, 0.4873], ["Si", 0.8333, 0.3333, 0.4873], ["Si", 0.0, 0.6667, 0.4873], ["Si", 0.0, 0.1667, 0.4873], ["C", 0.1667, 0.6667, 0.4736], ["C", 0.3333, 0.0, 0.4736], ["C", 0.1667, 0.1667, 0.4736], ["C", 0.3333, 0.5, 0.4736], ["C", 0.5, 0.8333, 0.4736], ["C", 0.5, 0.3333, 0.4736], ["C", 0.6667, 0.6667, 0.4736], ["C", 0.8333, 0.0, 0.4736], ["C", 0.6667, 0.1667, 0.4736], ["C", 0.8333, 0.5, 0.4736], ["C", 0.0, 0.8333, 0.4736], ["C", 0.0, 0.3333, 0.4736], ["Si", 0.1667, 0.6667, 0.4325], ["Si", 0.3333, 0.0, 0.4325], ["Si", 0.1667, 0.1667, 0.4325], ["Si", 0.3333, 0.5, 0.4325], ["Si", 0.5, 0.8333, 0.4325], ["Si", 0.5, 0.3333, 0.4325], ["Si", 0.6667, 0.6667, 0.4325], ["Si", 0.8333, 0.0, 0.4325], ["Si", 0.6667, 0.1667, 0.4325], ["Si", 0.8333, 0.5, 0.4325], ["Si", 0.0, 0.8333, 0.4325], ["Si", 0.0, 0.3333, 0.4325], ["C", 1.0, 0.5, 0.4189], ["C", 0.1667, 0.8333, 0.4189], ["C", 0.0, 0.0, 0.4189], ["C", 0.1667, 0.3333, 0.4189], ["C", 0.3333, 0.6667, 0.4189], ["C", 0.3333, 0.1667, 0.4189], ["C", 0.5, 0.5, 0.4189], ["C", 0.6667, 0.8333, 0.4189], ["C", 0.5, 1.0, 0.4189], ["C", 0.6667, 0.3333, 0.4189], ["C", 0.8333, 0.6667, 0.4189], ["C", 0.8333, 0.1667, 0.4189], ["Si", 1.0, 0.5, 0.3776], ["Si", 0.1667, 0.8333, 0.3776], ["Si", 0.0, 0.0, 0.3776], ["Si", 0.1667, 0.3333, 0.3776], ["Si", 0.3333, 0.6667, 0.3776], ["Si", 0.3333, 0.1667, 0.3776], ["Si", 0.5, 0.5, 0.3776], ["Si", 0.6667, 0.8333, 0.3776], ["Si", 0.5, 1.0, 0.3776], ["Si", 0.6667, 0.3333, 0.3776], ["Si", 0.8333, 0.6667, 0.3776], ["Si", 0.8333, 0.1667, 0.3776], ["C", 0.1667, 0.6667, 0.3639], ["C", 0.3333, 0.0, 0.3639], ["C", 0.1667, 0.1667, 0.3639], ["C", 0.3333, 0.5, 0.3639], ["C", 0.5, 0.8333, 0.3639], ["C", 0.5, 0.3333, 0.3639], ["C", 0.6667, 0.6667, 0.3639], ["C", 0.8333, 0.0, 0.3639], ["C", 0.6667, 0.1667, 0.3639], ["C", 0.8333, 0.5, 0.3639], ["C", 0.0, 0.8333, 0.3639], ["C", 0.0, 0.3333, 0.3639], ["H", 0.1667, 0.6667, 0.3406], ["H", 0.3333, 0.0, 0.3406], ["H", 0.1667, 0.1667, 0.3406], ["H", 0.3333, 0.5, 0.3406], ["H", 0.5, 0.8333, 0.3406], ["H", 0.5, 0.3333, 0.3406], ["H", 0.6667, 0.6667, 0.3406], ["H", 0.8333, 0.0, 0.3406], ["H", 0.6667, 0.1667, 0.3406], ["H", 0.8333, 0.5, 0.3406], ["H", 0.0, 0.8333, 0.3406], ["H", 0.0, 0.3333, 0.3406], ["Si", 0.0009, 0.5, 0.0004], ["Si", 0.1698, 0.8371, 0.9985], ["Si", 0.9934, 0.999, 0.0007], ["Si", 0.1671, 0.339, 0.0005], ["Si", 0.3355, 0.6737, 0.0007], ["Si", 0.3318, 0.173, 0.9993], ["Si", 0.4969, 0.5041, 0.9995], ["Si", 0.6667, 0.845, 0.0001], ["Si", 0.5024, 0.0075, 0.0009], ["Si", 0.6669, 0.3382, 0.9979], ["Si", 0.8331, 0.6701, 0.9991], ["Si", 0.8415, 0.1744, 0.0002], ["C", 0.1666, 0.6704, 0.0132], ["C", 0.3333, 0.0054, 0.013], ["C", 0.1639, 0.1693, 0.013], ["C", 0.3333, 0.5045, 0.014], ["C", 0.4997, 0.8397, 0.0144], ["C", 0.5006, 0.3383, 0.0128], ["C", 0.666, 0.6725, 0.0122], ["C", 0.8324, 0.0053, 0.0147], ["C", 0.6711, 0.1733, 0.0126], ["C", 0.8334, 0.5029, 0.0127], ["C", 0.0016, 0.8348, 0.0129], ["C", 0.003, 0.3376, 0.0149], ["Si", 0.1665, 0.6675, 0.0547], ["Si", 0.3329, 0.0007, 0.0546], ["Si", 0.1662, 0.1672, 0.0546], ["Si", 0.3333, 0.5005, 0.0551], ["Si", 0.5, 0.8344, 0.0552], ["Si", 0.5003, 0.3342, 0.0544], ["Si", 0.6666, 0.6676, 0.0543], ["Si", 0.833, 0.0009, 0.0553], ["Si", 0.6677, 0.1681, 0.0544], ["Si", 0.833, 0.5003, 0.0544], ["Si", 0.0006, 0.8331, 0.0545], ["Si", 0.0006, 0.3338, 0.0554], ["C", 0.1667, 0.5, 0.0684], ["C", 0.3333, 0.8333, 0.0684], ["C", 0.1667, 1.0, 0.0684], ["C", 0.3333, 0.3333, 0.0684], ["C", 0.5, 0.6667, 0.0684], ["C", 0.5, 0.1667, 0.0684], ["C", 0.6667, 0.5, 0.0684], ["C", 0.8333, 0.8333, 0.0684], ["C", 0.6667, 1.0, 0.0684], ["C", 0.8333, 0.3333, 0.0684], ["C", 0.0, 0.6667, 0.0684], ["C", 0.0, 0.1667, 0.0684], ["Si", 0.1667, 0.5, 0.1097], ["Si", 0.3333, 0.8333, 0.1097], ["Si", 0.1667, 1.0, 0.1097], ["Si", 0.3333, 0.3333, 0.1097], ["Si", 0.5, 0.6667, 0.1097], ["Si", 0.5, 0.1667, 0.1097], ["Si", 0.6667, 0.5, 0.1097], ["Si", 0.8333, 0.8333, 0.1097], ["Si", 0.6667, 1.0, 0.1097], ["Si", 0.8333, 0.3333, 0.1097], ["Si", 0.0, 0.6667, 0.1097], ["Si", 0.0, 0.1667, 0.1097], ["C", 0.1667, 0.6667, 0.1234], ["C", 0.3333, 0.0, 0.1234], ["C", 0.1667, 0.1667, 0.1234], ["C", 0.3333, 0.5, 0.1234], ["C", 0.5, 0.8333, 0.1234], ["C", 0.5, 0.3333, 0.1234], ["C", 0.6667, 0.6667, 0.1234], ["C", 0.8333, 0.0, 0.1234], ["C", 0.6667, 0.1667, 0.1234], ["C", 0.8333, 0.5, 0.1234], ["C", 0.0, 0.8333, 0.1234], ["C", 0.0, 0.3333, 0.1234], ["Si", 0.1667, 0.6667, 0.1646], ["Si", 0.3333, 0.0, 0.1646], ["Si", 0.1667, 0.1667, 0.1646], ["Si", 0.3333, 0.5, 0.1646], ["Si", 0.5, 0.8333, 0.1646], ["Si", 0.5, 0.3333, 0.1646], ["Si", 0.6667, 0.6667, 0.1646], ["Si", 0.8333, 0.0, 0.1646], ["Si", 0.6667, 0.1667, 0.1646], ["Si", 0.8333, 0.5, 0.1646], ["Si", 0.0, 0.8333, 0.1646], ["Si", 0.0, 0.3333, 0.1646], ["C", 1.0, 0.5, 0.1782], ["C", 0.1667, 0.8333, 0.1782], ["C", 0.0, 0.0, 0.1782], ["C", 0.1667, 0.3333, 0.1782], ["C", 0.3333, 0.6667, 0.1782], ["C", 0.3333, 0.1667, 0.1782], ["C", 0.5, 0.5, 0.1782], ["C", 0.6667, 0.8333, 0.1782], ["C", 0.5, 1.0, 0.1782], ["C", 0.6667, 0.3333, 0.1782], ["C", 0.8333, 0.6667, 0.1782], ["C", 0.8333, 0.1667, 0.1782], ["Si", 1.0, 0.5, 0.2194], ["Si", 0.1667, 0.8333, 0.2194], ["Si", 0.0, 0.0, 0.2194], ["Si", 0.1667, 0.3333, 0.2194], ["Si", 0.3333, 0.6667, 0.2194], ["Si", 0.3333, 0.1667, 0.2194], ["Si", 0.5, 0.5, 0.2194], ["Si", 0.6667, 0.8333, 0.2194], ["Si", 0.5, 1.0, 0.2194], ["Si", 0.6667, 0.3333, 0.2194], ["Si", 0.8333, 0.6667, 0.2194], ["Si", 0.8333, 0.1667, 0.2194], ["C", 0.1667, 0.6667, 0.2332], ["C", 0.3333, 0.0, 0.2332], ["C", 0.1667, 0.1667, 0.2332], ["C", 0.3333, 0.5, 0.2332], ["C", 0.5, 0.8333, 0.2332], ["C", 0.5, 0.3333, 0.2332], ["C", 0.6667, 0.6667, 0.2332], ["C", 0.8333, 0.0, 0.2332], ["C", 0.6667, 0.1667, 0.2332], ["C", 0.8333, 0.5, 0.2332], ["C", 0.0, 0.8333, 0.2332], ["C", 0.0, 0.3333, 0.2332], ["H", 0.1667, 0.6667, 0.2565], ["H", 0.3333, 0.0, 0.2565], ["H", 0.1667, 0.1667, 0.2565], ["H", 0.3333, 0.5, 0.2565], ["H", 0.5, 0.8333, 0.2565], ["H", 0.5, 0.3333, 0.2565], ["H", 0.6667, 0.6667, 0.2565], ["H", 0.8333, 0.0, 0.2565], ["H", 0.6667, 0.1667, 0.2565], ["H", 0.8333, 0.5, 0.2565], ["H", 0.0, 0.8333, 0.2565], ["H", 0.0, 0.3333, 0.2565], ["O", 0.6419, 0.1125, 0.8702], ["La", 0.0211, 0.8763, 0.6663], ["Al", 0.1442, 0.5148, 0.6521], ["Al", 0.6377, 0.4146, 0.7143], ["O", 0.1758, 0.1803, 0.7504], ["Al", 0.9425, 0.6064, 0.8271], ["O", 0.4752, 0.5038, 0.9633], ["O", 0.1874, 0.8405, 0.9618], ["O", 0.0581, 0.7852, 0.8397], ["O", 0.7009, 0.9036, 0.8189], ["O", 0.7504, 0.3429, 0.7194], ["O", 0.1026, 0.1446, 0.6816], ["O", 0.7545, 0.7498, 0.6834], ["O", 0.8576, 0.1759, 0.6322], ["La", 0.2378, 0.0147, 0.7274], ["O", 0.037, 0.212, 0.9126], ["O", 0.6635, 0.8419, 0.634], ["O", 0.0347, 0.3517, 0.6744], ["La", 0.7949, 0.323, 0.6666], ["La", 0.2476, 0.8693, 0.8783], ["O", 0.7667, 0.2664, 0.8112], ["O", 0.1982, 0.3935, 0.8654], ["O", 0.3443, 0.0396, 0.9176], ["O", 0.7108, 0.841, 0.7423], ["Al", 0.2779, 0.5396, 0.8902], ["O", 0.6817, 0.5668, 0.737], ["Al", 0.6075, 0.9334, 0.6585], ["Al", 0.7861, 0.7534, 0.7212], ["O", 0.8606, 0.3265, 0.9163], ["O", 0.327, 0.1347, 0.7937], ["O", 0.0232, 0.8074, 0.9018], ["O", 0.3268, 0.1818, 0.9638], ["Al", 0.0193, 0.193, 0.6516], ["O", 0.8689, 0.1896, 0.9646], ["O", 0.661, 0.3392, 0.9621], ["O", 0.2634, 0.9419, 0.6841], ["La", 0.5327, 0.1944, 0.8306], ["La", 0.9222, 0.8907, 0.8599], ["O", 0.1567, 0.0848, 0.8761], ["O", 0.1611, 0.5074, 0.92], ["O", 0.3265, 0.1699, 0.6322], ["La", 0.868, 0.4256, 0.7667], ["O", 0.9803, 0.8407, 0.7208], ["Al", 0.6832, 0.5162, 0.8683], ["Al", 0.101, 0.2131, 0.8767], ["O", 0.1787, 0.8317, 0.6328], ["O", 0.3088, 0.4602, 0.7153], ["La", 0.0474, 0.2662, 0.7217], ["La", 0.3665, 0.315, 0.6688], ["Al", 0.1668, 0.1433, 0.7889], ["La", 0.4016, 0.4101, 0.7539], ["La", 0.1215, 0.0364, 0.9306], ["O", 0.516, 0.5202, 0.634], ["La", 0.9309, 0.5835, 0.9288], ["La", 0.4992, 0.3049, 0.9267], ["Al", 0.3166, 0.5222, 0.9463], ["O", 0.6663, 0.867, 0.9648], ["La", 0.7065, 0.7213, 0.7927], ["O", 0.4535, 0.2755, 0.719], ["Al", 0.3085, 0.8307, 0.6602], ["O", 0.9466, 0.1365, 0.8531], ["O", 0.4154, 0.5437, 0.9123], ["O", 0.4613, 0.84, 0.6838], ["O", 0.1718, 0.3581, 0.9638], ["O", 0.5326, 0.3433, 0.8647], ["O", 0.3218, 0.8746, 0.7514], ["O", 0.1733, 0.6528, 0.6779], ["O", 0.0004, 0.0309, 0.6316], ["O", 0.7027, 0.5308, 0.9069], ["O", 0.6365, 0.4611, 0.6782], ["Al", 0.0128, 0.3363, 0.9395], ["O", 0.969, 0.9818, 0.9661], ["O", 0.1524, 0.2926, 0.8001], ["O", 0.6593, 0.3265, 0.631], ["O", 0.995, 0.4945, 0.6312], ["O", 0.0014, 0.481, 0.9651], ["O", 0.7397, 0.8969, 0.8976], ["O", 0.0774, 0.484, 0.7441], ["O", 0.5031, 0.011, 0.9649], ["O", 0.8373, 0.1706, 0.7532], ["O", 0.3073, 0.6555, 0.633], ["La", 0.2753, 0.6673, 0.7216], ["O", 0.0171, 0.9777, 0.7995], ["La", 0.6666, 0.7073, 0.9317], ["La", 0.2564, 0.5204, 0.8195], ["O", 0.3182, 0.6755, 0.864], ["O", 0.831, 0.6726, 0.6331], ["O", 0.7306, 0.0708, 0.6834], ["O", 0.8408, 0.6006, 0.7965], ["La", 0.8692, 0.3028, 0.8679], ["Al", 0.3566, 0.9079, 0.9417], ["Al", 0.6782, 0.6158, 0.6563], ["O", 0.4565, 0.5872, 0.7888], ["O", 0.4926, 0.9755, 0.635], ["O", 0.4334, 0.8584, 0.9124], ["O", 0.697, 0.6671, 0.8496], ["La", 0.5684, 0.8682, 0.8622], ["O", 0.3437, 0.678, 0.9651], ["La", 0.6385, 0.0032, 0.7286], ["O", 0.8287, 0.667, 0.9633], ["La", 0.6951, 0.057, 0.9292], ["La", 0.8772, 0.1229, 0.8024], ["La", 0.2054, 0.873, 0.798], ["O", 0.8405, 0.5057, 0.8571], ["O", 0.3782, 0.9424, 0.8331], ["O", 0.1717, 0.3463, 0.6321], ["O", 0.0679, 0.565, 0.8103]]}, "structure_after_r2scan": {"lattice_angstrom": [[9.228, 5.328, 0.0], [-9.228, 5.328, 0.0], [0.0, 0.0, 45.901]], "sites_fractional": [["Si", 0.9959, 0.4965, 0.5958], ["Si", 0.1682, 0.8299, 0.5972], ["Si", 0.9984, 0.0025, 0.5959], ["Si", 0.1688, 0.334, 0.5954], ["Si", 0.3286, 0.6628, 0.5971], ["Si", 0.3313, 0.1641, 0.5972], ["Si", 0.5028, 0.5007, 0.5982], ["Si", 0.6653, 0.8329, 0.5979], ["Si", 0.4977, 0.9941, 0.5987], ["Si", 0.6631, 0.3289, 0.5969], ["Si", 0.8326, 0.6645, 0.5972], ["Si", 0.8362, 0.1653, 0.5965], ["C", 0.164, 0.6634, 0.5827], ["C", 0.3343, 0.9982, 0.5841], ["C", 0.1666, 0.1666, 0.5827], ["C", 0.336, 0.5002, 0.5839], ["C", 0.4971, 0.8293, 0.584], ["C", 0.4981, 0.3325, 0.5837], ["C", 0.6672, 0.667, 0.5841], ["C", 0.8306, 0.9974, 0.5827], ["C", 0.6656, 0.1618, 0.5844], ["C", 0.8306, 0.4979, 0.5832], ["C", 0.0007, 0.8333, 0.5847], ["C", 0.0008, 0.3323, 0.5824], ["Si", 0.1663, 0.6662, 0.542], ["Si", 0.334, 0.9997, 0.5426], ["Si", 0.1667, 0.1669, 0.5419], ["Si", 0.3342, 0.5002, 0.5423], ["Si", 0.4993, 0.8326, 0.5426], ["Si", 0.4995, 0.3334, 0.5425], ["Si", 0.6665, 0.6666, 0.5426], ["Si", 0.8323, 0.9993, 0.542], ["Si", 0.666, 0.165, 0.5427], ["Si", 0.8327, 0.4997, 0.5422], ["Si", 0.0002, 0.8332, 0.5426], ["Si", 0.0, 0.3329, 0.5418], ["C", 0.1667, 0.5, 0.5286], ["C", 0.3333, 0.8333, 0.5286], ["C", 0.1667, 1.0, 0.5286], ["C", 0.3333, 0.3333, 0.5286], ["C", 0.5, 0.6667, 0.5286], ["C", 0.5, 0.1667, 0.5286], ["C", 0.6667, 0.5, 0.5286], ["C", 0.8333, 0.8333, 0.5286], ["C", 0.6667, 1.0, 0.5286], ["C", 0.8333, 0.3333, 0.5286], ["C", 0.0, 0.6667, 0.5286], ["C", 0.0, 0.1667, 0.5286], ["Si", 0.1667, 0.5, 0.4873], ["Si", 0.3333, 0.8333, 0.4873], ["Si", 0.1667, 1.0, 0.4873], ["Si", 0.3333, 0.3333, 0.4873], ["Si", 0.5, 0.6667, 0.4873], ["Si", 0.5, 0.1667, 0.4873], ["Si", 0.6667, 0.5, 0.4873], ["Si", 0.8333, 0.8333, 0.4873], ["Si", 0.6667, 1.0, 0.4873], ["Si", 0.8333, 0.3333, 0.4873], ["Si", 0.0, 0.6667, 0.4873], ["Si", 0.0, 0.1667, 0.4873], ["C", 0.1667, 0.6667, 0.4736], ["C", 0.3333, 0.0, 0.4736], ["C", 0.1667, 0.1667, 0.4736], ["C", 0.3333, 0.5, 0.4736], ["C", 0.5, 0.8333, 0.4736], ["C", 0.5, 0.3333, 0.4736], ["C", 0.6667, 0.6667, 0.4736], ["C", 0.8333, 0.0, 0.4736], ["C", 0.6667, 0.1667, 0.4736], ["C", 0.8333, 0.5, 0.4736], ["C", 0.0, 0.8333, 0.4736], ["C", 0.0, 0.3333, 0.4736], ["Si", 0.1667, 0.6667, 0.4325], ["Si", 0.3333, 0.0, 0.4325], ["Si", 0.1667, 0.1667, 0.4325], ["Si", 0.3333, 0.5, 0.4325], ["Si", 0.5, 0.8333, 0.4325], ["Si", 0.5, 0.3333, 0.4325], ["Si", 0.6667, 0.6667, 0.4325], ["Si", 0.8333, 0.0, 0.4325], ["Si", 0.6667, 0.1667, 0.4325], ["Si", 0.8333, 0.5, 0.4325], ["Si", 0.0, 0.8333, 0.4325], ["Si", 0.0, 0.3333, 0.4325], ["C", 1.0, 0.5, 0.4189], ["C", 0.1667, 0.8333, 0.4189], ["C", 0.0, 0.0, 0.4189], ["C", 0.1667, 0.3333, 0.4189], ["C", 0.3333, 0.6667, 0.4189], ["C", 0.3333, 0.1667, 0.4189], ["C", 0.5, 0.5, 0.4189], ["C", 0.6667, 0.8333, 0.4189], ["C", 0.5, 1.0, 0.4189], ["C", 0.6667, 0.3333, 0.4189], ["C", 0.8333, 0.6667, 0.4189], ["C", 0.8333, 0.1667, 0.4189], ["Si", 1.0, 0.5, 0.3776], ["Si", 0.1667, 0.8333, 0.3776], ["Si", 0.0, 0.0, 0.3776], ["Si", 0.1667, 0.3333, 0.3776], ["Si", 0.3333, 0.6667, 0.3776], ["Si", 0.3333, 0.1667, 0.3776], ["Si", 0.5, 0.5, 0.3776], ["Si", 0.6667, 0.8333, 0.3776], ["Si", 0.5, 1.0, 0.3776], ["Si", 0.6667, 0.3333, 0.3776], ["Si", 0.8333, 0.6667, 0.3776], ["Si", 0.8333, 0.1667, 0.3776], ["C", 0.1667, 0.6667, 0.3639], ["C", 0.3333, 0.0, 0.3639], ["C", 0.1667, 0.1667, 0.3639], ["C", 0.3333, 0.5, 0.3639], ["C", 0.5, 0.8333, 0.3639], ["C", 0.5, 0.3333, 0.3639], ["C", 0.6667, 0.6667, 0.3639], ["C", 0.8333, 0.0, 0.3639], ["C", 0.6667, 0.1667, 0.3639], ["C", 0.8333, 0.5, 0.3639], ["C", 0.0, 0.8333, 0.3639], ["C", 0.0, 0.3333, 0.3639], ["H", 0.1667, 0.6667, 0.3406], ["H", 0.3333, 0.0, 0.3406], ["H", 0.1667, 0.1667, 0.3406], ["H", 0.3333, 0.5, 0.3406], ["H", 0.5, 0.8333, 0.3406], ["H", 0.5, 0.3333, 0.3406], ["H", 0.6667, 0.6667, 0.3406], ["H", 0.8333, 0.0, 0.3406], ["H", 0.6667, 0.1667, 0.3406], ["H", 0.8333, 0.5, 0.3406], ["H", 0.0, 0.8333, 0.3406], ["H", 0.0, 0.3333, 0.3406], ["Si", 0.9994, 0.4959, 0.0007], ["Si", 0.1709, 0.8328, 0.9992], ["Si", 0.9959, 0.0005, 0.0003], ["Si", 0.1647, 0.3346, 0.0009], ["Si", 0.3342, 0.6703, 0.001], ["Si", 0.3324, 0.169, 0.9988], ["Si", 0.4947, 0.5007, 0.0005], ["Si", 0.6677, 0.8381, 0.0001], ["Si", 0.5042, 0.0043, 0.0004], ["Si", 0.6669, 0.337, 0.9988], ["Si", 0.8341, 0.6685, 0.9988], ["Si", 0.8383, 0.1702, 0.0008], ["C", 0.1659, 0.6662, 0.0136], ["C", 0.3349, 0.0025, 0.0129], ["C", 0.1662, 0.1681, 0.0131], ["C", 0.3309, 0.5019, 0.0143], ["C", 0.5004, 0.8359, 0.014], ["C", 0.4992, 0.3351, 0.013], ["C", 0.6663, 0.668, 0.0126], ["C", 0.832, 0.0015, 0.0146], ["C", 0.6695, 0.1708, 0.0129], ["C", 0.834, 0.5019, 0.013], ["C", 0.0026, 0.8342, 0.0125], ["C", 0.0011, 0.3336, 0.0152], ["Si", 0.1662, 0.6665, 0.0548], ["Si", 0.3334, 0.0005, 0.0544], ["Si", 0.1666, 0.167, 0.0545], ["Si", 0.3325, 0.5002, 0.0552], ["Si", 0.5001, 0.8338, 0.055], ["Si", 0.4998, 0.3334, 0.0544], ["Si", 0.6668, 0.6668, 0.0543], ["Si", 0.8329, 0.0002, 0.0551], ["Si", 0.6672, 0.1675, 0.0545], ["Si", 0.8332, 0.5003, 0.0544], ["Si", 0.0007, 0.8331, 0.0542], ["Si", 0.0002, 0.3331, 0.0555], ["C", 0.1667, 0.5, 0.0684], ["C", 0.3333, 0.8333, 0.0684], ["C", 0.1667, 1.0, 0.0684], ["C", 0.3333, 0.3333, 0.0684], ["C", 0.5, 0.6667, 0.0684], ["C", 0.5, 0.1667, 0.0684], ["C", 0.6667, 0.5, 0.0684], ["C", 0.8333, 0.8333, 0.0684], ["C", 0.6667, 1.0, 0.0684], ["C", 0.8333, 0.3333, 0.0684], ["C", 0.0, 0.6667, 0.0684], ["C", 0.0, 0.1667, 0.0684], ["Si", 0.1667, 0.5, 0.1097], ["Si", 0.3333, 0.8333, 0.1097], ["Si", 0.1667, 1.0, 0.1097], ["Si", 0.3333, 0.3333, 0.1097], ["Si", 0.5, 0.6667, 0.1097], ["Si", 0.5, 0.1667, 0.1097], ["Si", 0.6667, 0.5, 0.1097], ["Si", 0.8333, 0.8333, 0.1097], ["Si", 0.6667, 1.0, 0.1097], ["Si", 0.8333, 0.3333, 0.1097], ["Si", 0.0, 0.6667, 0.1097], ["Si", 0.0, 0.1667, 0.1097], ["C", 0.1667, 0.6667, 0.1234], ["C", 0.3333, 0.0, 0.1234], ["C", 0.1667, 0.1667, 0.1234], ["C", 0.3333, 0.5, 0.1234], ["C", 0.5, 0.8333, 0.1234], ["C", 0.5, 0.3333, 0.1234], ["C", 0.6667, 0.6667, 0.1234], ["C", 0.8333, 0.0, 0.1234], ["C", 0.6667, 0.1667, 0.1234], ["C", 0.8333, 0.5, 0.1234], ["C", 0.0, 0.8333, 0.1234], ["C", 0.0, 0.3333, 0.1234], ["Si", 0.1667, 0.6667, 0.1646], ["Si", 0.3333, 0.0, 0.1646], ["Si", 0.1667, 0.1667, 0.1646], ["Si", 0.3333, 0.5, 0.1646], ["Si", 0.5, 0.8333, 0.1646], ["Si", 0.5, 0.3333, 0.1646], ["Si", 0.6667, 0.6667, 0.1646], ["Si", 0.8333, 0.0, 0.1646], ["Si", 0.6667, 0.1667, 0.1646], ["Si", 0.8333, 0.5, 0.1646], ["Si", 0.0, 0.8333, 0.1646], ["Si", 0.0, 0.3333, 0.1646], ["C", 1.0, 0.5, 0.1782], ["C", 0.1667, 0.8333, 0.1782], ["C", 0.0, 0.0, 0.1782], ["C", 0.1667, 0.3333, 0.1782], ["C", 0.3333, 0.6667, 0.1782], ["C", 0.3333, 0.1667, 0.1782], ["C", 0.5, 0.5, 0.1782], ["C", 0.6667, 0.8333, 0.1782], ["C", 0.5, 1.0, 0.1782], ["C", 0.6667, 0.3333, 0.1782], ["C", 0.8333, 0.6667, 0.1782], ["C", 0.8333, 0.1667, 0.1782], ["Si", 1.0, 0.5, 0.2194], ["Si", 0.1667, 0.8333, 0.2194], ["Si", 0.0, 0.0, 0.2194], ["Si", 0.1667, 0.3333, 0.2194], ["Si", 0.3333, 0.6667, 0.2194], ["Si", 0.3333, 0.1667, 0.2194], ["Si", 0.5, 0.5, 0.2194], ["Si", 0.6667, 0.8333, 0.2194], ["Si", 0.5, 1.0, 0.2194], ["Si", 0.6667, 0.3333, 0.2194], ["Si", 0.8333, 0.6667, 0.2194], ["Si", 0.8333, 0.1667, 0.2194], ["C", 0.1667, 0.6667, 0.2332], ["C", 0.3333, 0.0, 0.2332], ["C", 0.1667, 0.1667, 0.2332], ["C", 0.3333, 0.5, 0.2332], ["C", 0.5, 0.8333, 0.2332], ["C", 0.5, 0.3333, 0.2332], ["C", 0.6667, 0.6667, 0.2332], ["C", 0.8333, 0.0, 0.2332], ["C", 0.6667, 0.1667, 0.2332], ["C", 0.8333, 0.5, 0.2332], ["C", 0.0, 0.8333, 0.2332], ["C", 0.0, 0.3333, 0.2332], ["H", 0.1667, 0.6667, 0.2565], ["H", 0.3333, 0.0, 0.2565], ["H", 0.1667, 0.1667, 0.2565], ["H", 0.3333, 0.5, 0.2565], ["H", 0.5, 0.8333, 0.2565], ["H", 0.5, 0.3333, 0.2565], ["H", 0.6667, 0.6667, 0.2565], ["H", 0.8333, 0.0, 0.2565], ["H", 0.6667, 0.1667, 0.2565], ["H", 0.8333, 0.5, 0.2565], ["H", 0.0, 0.8333, 0.2565], ["H", 0.0, 0.3333, 0.2565], ["O", 0.6427, 0.08, 0.8712], ["La", 0.0196, 0.8671, 0.6658], ["Al", 0.1407, 0.4991, 0.6513], ["Al", 0.6399, 0.3993, 0.7159], ["O", 0.16, 0.1332, 0.7504], ["Al", 0.951, 0.582, 0.827], ["O", 0.466, 0.501, 0.965], ["O", 0.1922, 0.8292, 0.9628], ["O", 0.0749, 0.762, 0.8383], ["O", 0.6819, 0.8737, 0.8143], ["O", 0.763, 0.3397, 0.7198], ["O", 0.0952, 0.1273, 0.681], ["O", 0.752, 0.733, 0.684], ["O", 0.8561, 0.1687, 0.6323], ["La", 0.2431, 0.9828, 0.7278], ["O", 0.9976, 0.1917, 0.9131], ["O", 0.6629, 0.8374, 0.6337], ["O", 0.0321, 0.3384, 0.6753], ["La", 0.7923, 0.3098, 0.667], ["La", 0.2622, 0.8296, 0.8793], ["O", 0.7737, 0.2444, 0.8128], ["O", 0.1692, 0.3577, 0.8667], ["O", 0.3487, 0.997, 0.9178], ["O", 0.7192, 0.8227, 0.743], ["Al", 0.2646, 0.5066, 0.8904], ["O", 0.6824, 0.5503, 0.7386], ["Al", 0.6042, 0.9234, 0.6583], ["Al", 0.7896, 0.7328, 0.7213], ["O", 0.8384, 0.3111, 0.9173], ["O", 0.3147, 0.0815, 0.7921], ["O", 0.0356, 0.7759, 0.9004], ["O", 0.3292, 0.1703, 0.9629], ["Al", 0.017, 0.1827, 0.6512], ["O", 0.8605, 0.1829, 0.9653], ["O", 0.6629, 0.3424, 0.9632], ["O", 0.2646, 0.9301, 0.6832], ["La", 0.5378, 0.1608, 0.8299], ["La", 0.9376, 0.8621, 0.86], ["O", 0.1464, 0.0656, 0.882], ["O", 0.1488, 0.4952, 0.9193], ["O", 0.3209, 0.1614, 0.6324], ["La", 0.8758, 0.4007, 0.767], ["O", 0.9833, 0.8159, 0.72], ["Al", 0.6853, 0.4944, 0.867], ["Al", 0.0756, 0.1793, 0.8801], ["O", 0.1746, 0.8212, 0.6328], ["O", 0.3078, 0.4222, 0.7138], ["La", 0.0354, 0.2305, 0.7214], ["La", 0.3665, 0.3001, 0.67], ["Al", 0.1551, 0.0938, 0.7889], ["La", 0.3843, 0.3669, 0.7552], ["La", 0.123, 0.9882, 0.9323], ["O", 0.5152, 0.51, 0.6348], ["La", 0.9158, 0.5595, 0.9286], ["La", 0.507, 0.258, 0.9264], ["Al", 0.3082, 0.509, 0.9469], ["O", 0.6684, 0.8481, 0.9645], ["La", 0.7094, 0.6928, 0.7914], ["O", 0.4592, 0.2515, 0.7212], ["Al", 0.3046, 0.8131, 0.6593], ["O", 0.9314, 0.0967, 0.854], ["O", 0.3941, 0.5042, 0.9133], ["O", 0.4584, 0.8212, 0.683], ["O", 0.1637, 0.3518, 0.9642], ["O", 0.5425, 0.3183, 0.8612], ["O", 0.3488, 0.8475, 0.7495], ["O", 0.1708, 0.6359, 0.6779], ["O", 0.9979, 0.023, 0.6313], ["O", 0.6891, 0.5035, 0.9057], ["O", 0.6345, 0.4459, 0.6797], ["Al", 0.0, 0.3243, 0.9406], ["O", 0.9825, 0.998, 0.9655], ["O", 0.1621, 0.2545, 0.8003], ["O", 0.6587, 0.3223, 0.6317], ["O", 0.9921, 0.4848, 0.6315], ["O", 0.9979, 0.4734, 0.9655], ["O", 0.7491, 0.8634, 0.8978], ["O", 0.0905, 0.453, 0.746], ["O", 0.5091, 0.0006, 0.9642], ["O", 0.83, 0.1489, 0.7541], ["O", 0.3041, 0.6504, 0.633], ["La", 0.2793, 0.6309, 0.719], ["O", 0.9969, 0.9423, 0.8017], ["La", 0.6443, 0.6708, 0.9313], ["La", 0.2549, 0.4791, 0.8201], ["O", 0.3267, 0.6414, 0.8633], ["O", 0.8292, 0.6643, 0.6334], ["O", 0.7237, 0.0572, 0.6841], ["O", 0.8434, 0.5706, 0.7971], ["La", 0.866, 0.28, 0.8691], ["Al", 0.3638, 0.8619, 0.9439], ["Al", 0.6774, 0.5984, 0.6569], ["O", 0.4561, 0.5444, 0.79], ["O", 0.4902, 0.9683, 0.6353], ["O", 0.4444, 0.82, 0.9135], ["O", 0.7005, 0.6486, 0.849], ["La", 0.5829, 0.8369, 0.8606], ["O", 0.3378, 0.6755, 0.9644], ["La", 0.6288, 0.9691, 0.7292], ["O", 0.8325, 0.6682, 0.9628], ["La", 0.7128, 0.0294, 0.9283], ["La", 0.8731, 0.0899, 0.8026], ["La", 0.2287, 0.83, 0.7979], ["O", 0.8515, 0.4937, 0.8584], ["O", 0.3914, 0.9082, 0.8334], ["O", 0.1681, 0.3416, 0.6323], ["O", 0.0758, 0.5386, 0.8104]]}, "definitions": "The barrier for holes is the channel's valence edge less the insulator's, and that for electrons is the insulator's conduction edge less the channel's. By our own rule, the glass's valence edge passes over one filled level for every 20 anions, which in oxides usually puts it 0.2 to 0.7 eV under the highest, and with nitrogen can put it further. Its conduction edge passes over up to as many empty levels that are spread over fewer than ten atoms.", "run_times": ["r²SCAN and HSE06 on the channel's crystal (8 atoms): 8 s on 16 vCPUs (Intel Xeon).", "melt, quench and vibrations of the glass with PET-MAD, 6 runs (100 atoms): 806 to 864 s each on 4 vCPUs (Intel Xeon).", "r²SCAN relaxation of the glass in the DFT code, 6 runs (100 atoms): 93 to 363 s each on 16 vCPUs (AMD EPYC, Intel Xeon).", "levels of the glass in the DFT code, once with HSE06 and twice with dielectric-dependent PBE0, 6 runs (100 atoms): 216 to 385 s each on 16 vCPUs (AMD EPYC).", "melt and quench of the insulator on the channel with PET-MAD, 10 runs (275 atoms): 606 to 1,588 s each on 16 vCPUs (AMD EPYC, Intel Xeon).", "r²SCAN relaxation of the stack in the DFT code, 10 runs (371 atoms): 227 to 747 s each on 16 vCPUs (AMD EPYC, Intel Xeon)."]}